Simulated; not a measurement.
{"formula": "C12H21NO3S", "space_group": "P2_1", "property": "refractive index and optical absorption", "method": {"name": "r²SCAN+rVV10 by independent particles, moved to HSE06's gap, without excitons, local fields, phonons or spin–orbit coupling", "program": "dft", "known_error": "In our tests on three crystals of molecules or rare-gas atoms the refractive index was 6 to 9% too high, partly because their relaxed cells are denser than the measured ones."}, "notes": ["The onsets rest on HSE06's gap, which is too narrow in such crystals, and leave out excitons, which lower a real edge and so take back much of that error, or reverse it. In our two tests, that gap lay 0.3 and 0.4 eV above the measured edge of absorption.", "The remaining notes are on the crystal's structure and ground state.", "In a crystal of molecules, the gap in r²SCAN+rVV10 was typically 35 to 45% narrower than by G₀W₀ in our tests."], "values": {"refractive_index_at_long_wavelengths": 1.61, "electronic_permittivity": 2.59, "refractive_index_at_589_nm": 1.62, "refractive_index_at_589_nm_by_polarisation": {"along b": 1.61, "at 21° from c": 1.62, "at 18° from a": 1.65}, "birefringence_at_long_wavelengths": 0.041, "birefringence_at_589_nm": 0.043, "abbe_number": 58, "onset_of_direct_absorption_at_1_per_μm_eV": 6.31, "onset_above_band_gap_eV": 0.13, "onset_of_direct_absorption_at_10_per_μm_eV": 6.58, "direct_absorption_at_589_nm_per_μm": 0, "efficiency_of_an_ideal_solar_cell_0.5_μm_thick_by_direct_absorption_percent": 0.0}, "structure": {"cell": {"a": 6.237, "b": 8.103, "c": 12.941, "beta": 93.44}, "sites": [["C", "2a", 0.015, -0.0032, 0.2519], ["C", "2a", 0.056, 0.9347, 0.1409], ["C", "2a", 0.0419, 0.3767, 0.4792], ["C", "2a", 0.0767, 0.0622, 0.0533], ["C", "2a", 0.1525, 0.3325, 0.8553], ["C", "2a", 0.1151, 0.5352, 0.3172], ["C", "2a", 0.2195, 0.4406, 0.7643], ["C", "2a", 0.2042, 0.4156, 0.3994], ["C", "2a", 0.2734, 0.8594, 0.1162], ["C", "2a", 0.3053, 1, 0.0352], ["C", "2a", 0.3395, 0.934, 0.9296], ["C", "2a", 0.4126, 0.4813, 0.452], ["H", "2a", -0.0318, 0.252, 0.2357], ["H", "2a", -0.044, 0.4991, 0.2856], ["H", "2a", 0.035, 0.5372, 0.0131], ["H", "2a", 0.0084, 0.4891, 0.5221], ["H", "2a", 0.0662, 0.192, 0.0745], ["H", "2a", 0.1082, 0.8302, 0.5575], ["H", "2a", 0.1061, 0.92, 0.3087], ["H", "2a", 0.1061, 0.2851, 0.5349], ["H", "2a", 0.1189, 0.2051, 0.8323], ["H", "2a", 0.1018, 0.6569, 0.3527], ["H", "2a", 0.2578, 0.3334, 0.9256], ["H", "2a", 0.2216, 0.5471, 0.2536], ["H", "2a", 0.2606, 0.7365, 0.0817], ["H", "2a", 0.2916, 0.3813, 0.6988], ["H", "2a", 0.3207, 0.5444, 0.79], ["H", "2a", 0.3948, 0.8564, 0.1804], ["H", "2a", 0.4343, 0.0849, 0.0597], ["H", "2a", 0.3769, 0.5933, 0.4946], ["H", "2a", 0.4454, 0.3688, 0.1608], ["H", "2a", 0.485, 0.3932, 0.5078], ["H", "2a", 0.47, 1.0106, 0.6046], ["O", "2a", 0.1935, 0.8846, 0.8703], ["O", "2a", 0.4451, 0.2644, 0.2643], ["O", "2a", 0.4556, 0.4268, 0.0923], ["N", "2a", 0.0466, 0.1675, 0.283], ["S", "2a", 0.2802, 0.2178, 0.3396]], "relaxed_in": "r²SCAN+rVV10", "starting_structure": "a measured one from the Crystallography Open Database"}, "ground_state": {"method": "r²SCAN+rVV10", "program": "dft", "energy_above_hull_meV_per_atom": 168, "magnetic_order": "none"}, "notes_on_the_results": {"notes": ["Every transition is moved up by 1.10 eV, which makes the least direct gap 6.17 eV, as in HSE06. That is also its band gap.", "The transition across r²SCAN+rVV10's least direct gap, at Γ, is weak: its Kane energy 2|p|²/m is 0.02 eV, as a mean over polarisations. The first transition at that point whose mean Kane energy is 1 eV or more lies 1.85 eV higher.", "The polarisations' onsets lie close together: their spread, from where one reaches 1 per μm to where all do, is 0.06 eV.", "Up to 13 eV, the mean ε₂, smoothed by 0.1 eV, has peaks of 0.76 at 6.8 eV and 1.6 at 8.1 eV.", "The remaining notes are on the crystal's structure and ground state.", "Its volume ends 7% smaller than in the measured structure from which it began. The calculation leaves out thermal and zero-point expansion."]}, "run_times": {"this_property": ["HSE06 single point with band energies (76 atoms, 12 k-points, bands at 6 k-points): 40 s on 32 vCPUs (Intel Xeon).", "r²SCAN+rVV10 single point with independent-particle optics (76 atoms, 30 k-points, 267 bands, k·p interpolation between the k-points): 85 s on 16 vCPUs (Intel Xeon).", "r²SCAN+rVV10 single point with independent-particle optics (76 atoms, 30 k-points, 1 k-point for the optics, 117 empty bands): 50 s on 16 vCPUs (AMD EPYC).", "Together these used 57 vCPU-minutes."]}}